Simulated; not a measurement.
{"formula": "C4H9N3O6", "space_group": "P1", "property": "effective masses", "method": {"name": "r²SCAN+rVV10 without spin–orbit coupling or phonons, as the bare bands' conductivity masses, averaged over each edge's carriers at 300 K", "program": "The DFT code and BoltzTraP2 26.3.1"}, "notes": ["A carrier's mass is the harmonic mean over directions.", "The distance to the next band is the least at one k-point, among the states within 0.1 eV of the edge.", "A density-of-states mass gives the effective density of states at 300 K, and can lie under the conductivity mass where a band isn't parabolic.", "Values are capped at 50 mₑ. A heavier mass is only rough, and the interpolation's noise can make it far too light.", "Coordinates of k are in the reciprocal axes of the conventional cell.", "The remaining notes are on the crystal's structure and ground state.", "In a crystal of molecules, the gap in r²SCAN+rVV10 was typically 35 to 45% narrower than by G₀W₀ in our tests."], "values": {"electron_mass_mₑ": 17, "electron_masses_by_direction_mₑ": {"at 20° from [1−10]": 9.7, "at 3° from [110]": 14, "normal to the ab plane": "over 50"}, "electron_density_of_states_mass_mₑ": 11, "effective_density_of_conduction_states_at_300_K_per_cm3": 9.2e+20, "conduction_bottom_at": "zone-boundary point k = (0, 0.5, −0.5)", "distance_to_the_next_conduction_band_eV": 0.1, "hole_mass_mₑ": "over 50", "hole_masses_by_direction_mₑ": {"at 9° from a": "over 50", "at 14° from c": "over 50", "at 14° from the normal to the ac plane": "over 50"}, "hole_density_of_states_mass_mₑ": 21, "effective_density_of_valence_states_at_300_K_per_cm3": 2.5e+21, "valence_top_at": "Γ", "distance_to_the_next_valence_band_eV": 0.07}, "structure": {"cell": {"a": 5.327, "b": 8.003, "c": 10.055, "alpha": 98.39, "beta": 103.53, "gamma": 103.52}, "sites": [["C", "1a", 0, 0, 0], ["C", "1a", 0.0212, 0.7098, 0.0608], ["C", "1a", 0.1048, 0.9089, 0.113], ["C", "1a", 0.144, 0.6588, 0.9445], ["C", "1a", 0.5153, 0.5232, 0.6789], ["C", "1a", 0.5347, 0.2332, 0.5625], ["C", "1a", 0.6226, 0.4316, 0.5717], ["C", "1a", 0.6853, 0.1789, 0.6893], ["H", "1a", -0.0103, 0.4928, 0.1549], ["H", "1a", 0.0568, 0.6817, 0.2665], ["H", "1a", 0.0131, 0.9377, 0.1972], ["H", "1a", 0.1119, 0.1954, 0.9014], ["H", "1a", 0.1453, 0.222, 0.4587], ["H", "1a", 0.1676, 0.0344, 0.512], ["H", "1a", 0.1826, 0.2111, 0.6276], ["H", "1a", 0.302, 0.6322, 0.2071], ["H", "1a", 0.3228, 0.9594, 0.155], ["H", "1a", 0.3717, 0.1689, 0.0338], ["H", "1a", 0.3675, 0.5184, 0.8883], ["H", "1a", 0.3389, 0.7143, 0.7216], ["H", "1a", 0.4396, 0.7072, 0.567], ["H", "1a", 0.5545, 0.4619, 0.4692], ["H", "1a", 0.5809, 0.1659, 0.4721], ["H", "1a", 0.6473, 0.0262, 0.8262], ["H", "1a", 0.8422, 0.4767, 0.6065], ["H", "1a", 0.8031, 0.6634, 0.018], ["O", "1a", 0.0254, 0.8144, 0.426], ["O", "1a", 0.0711, 0.3413, 0.3279], ["O", "1a", 0.1095, 0.7213, 0.8404], ["O", "1a", 0.2857, 0.5477, 0.9696], ["O", "1a", 0.5102, 0.4623, 0.7865], ["O", "1a", 0.5358, 0.0691, 0.7407], ["O", "1a", 0.6452, 0.6551, 0.2851], ["O", "1a", 0.6523, 0.8503, 0.4623], ["O", "1a", 0.7326, 0.1094, 0.2819], ["O", "1a", 0.7466, 0.2868, 0.1373], ["O", "1a", 0.7551, 0.9494, 0.9351], ["O", "1a", 0.9317, 0.2353, 0.7304], ["N", "1a", 0.0988, 0.6238, 0.1786], ["N", "1a", 0.1739, 0.1347, 0.9802], ["N", "1a", 0.2394, 0.1708, 0.5398], ["N", "1a", 0.4204, 0.6563, 0.6517], ["N", "1a", 0.7704, 0.7742, 0.3918], ["N", "1a", 0.8478, 0.2447, 0.2487]], "relaxed_in": "r²SCAN+rVV10", "starting_structure": "a measured one from the Crystallography Open Database"}, "ground_state": {"method": "r²SCAN+rVV10", "program": "dft", "energy_above_hull_meV_per_atom": 282, "magnetic_order": "none"}, "notes_on_the_results": {"notes": ["Electrons, whose edge lies at the zone-boundary point k = (0, 0.5, −0.5): 9.65 mₑ at 20° from [1−10], 14.2 at 3° from [110] and 1200 normal to the ab plane, with a harmonic mean of 17.2. Their density-of-states mass, with all bands and valleys, is 11.0 mₑ. At the edge's own wavevector, the next band lies 0.26 eV higher. Among the states within 0.1 eV of the edge, that vertical distance falls to about 0.10 eV.", "Holes, whose edge lies at Γ: 67 mₑ at 9° from a, 180 at 14° from c and 480 at 14° from the normal to the ac plane, with a harmonic mean of 130. Their density-of-states mass, with all bands and valleys, is 21.4 mₑ. At the edge's own wavevector, the next band lies 0.08 eV lower. Among the states within 0.1 eV of the edge, that vertical distance falls to about 0.07 eV.", "The remaining notes are on the crystal's structure and ground state.", "Its volume ends 5% smaller than in the measured structure from which it began. The calculation leaves out thermal and zero-point expansion."], "on_the_method": {"known_error": "We have no test on crystals of molecules or on bands as narrow as its electrons' and holes', whose masses depend strongly on the functional, and whose real carriers often hop as small polarons."}}, "run_times": {"this_property": ["r²SCAN+rVV10 single point with band energies, 4 runs (44 atoms, 24 k-points): from 22 s (bands at 71 k-points) to 52 s (bands at 320 k-points) on 16 vCPUs (AMD EPYC), summing to 2.7 min.", "BoltzTraP2, band interpolation and Boltzmann transport (44 atoms, 7 bands, 185 irreducible k-points): 4 s on 4 vCPUs (Intel Xeon).", "Together these used 43 vCPU-minutes."]}}